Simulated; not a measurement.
{"formula": "YIr3", "space_group": "R-3m", "property": "plasma frequency and Fermi velocity", "method": {"name": "r²SCAN", "program": "The DFT code and BoltzTraP2 26.3.1", "known_error": "In our tests on 28 metals, its plasma frequencies missed the measured ones by 13% in the median and were mostly too high, most of all in the magnets Fe and FeSn, at 1.7 and 2.6 times the measured."}, "notes": ["BoltzTraP2 interpolated the bands from 1943 irreducible k-points. The sums over the Fermi surface are at 300 K, without spin–orbit coupling. The plasma frequency is Drude's, unscreened. All electrons are taken to have one mean free path λ, which isn't calculated. Correlations that make electrons heavier are left out.", "The remaining notes are on the crystal's structure and ground state.", "A real form can lie above another if it is made at high pressure or temperature. DFT can also misrank two forms, as r²SCAN puts rutile above anatase, and hcp Co above bcc."], "caution": "The crystal's structure or ground state is in some doubt; see the notes after the results.", "values": {"plasma_frequency_eV": 3.12, "rms_fermi_velocity_1e5_m_per_s": 2.67, "resistivity_times_mean_free_path_1e-16_ohm_m2": 14.7, "lowest_plasma_frequency_eV": 2.97, "highest_plasma_frequency_eV": 3.39, "resistivity_times_mean_free_path_along_best_axis_1e-16_ohm_m2": 13.3, "resistivity_times_mean_free_path_along_worst_axis_1e-16_ohm_m2": 15.5}, "structure": {"cell": {"a": 5.276, "c": 26.2}, "sites": [["Y", "3a", 0, 0, 0], ["Y", "6c", 0, 0, 0.1391], ["Ir", "3b", 0, 0, 0.5], ["Ir", "6c", 0, 0, 0.3325], ["Ir", "18h", 0.1658, 0.8342, 0.4151]], "relaxed_in": "r²SCAN", "starting_structure": "a calculated one from the Materials Project"}, "ground_state": {"method": "r²SCAN", "program": "dft", "energy_above_hull_meV_per_atom": 12, "magnetic_order": "none"}, "notes_on_the_results": {"notes": ["The plasma frequency is 2.97 eV in the ab plane and 3.39 along c, with a root mean square of 3.12. On their own k-mesh, these sums have 0.92 states per eV and atom at the Fermi level.", "The resistivity times λ is 15.5 × 10⁻¹⁶ Ω m² in the ab plane and 13.3 along c, with a harmonic mean of 14.7.", "The remaining notes are on the crystal's structure and ground state.", "Another structure of this formula, one built by analogy with a form of YRh₃, in space group P6_3/mmc, lies 8 meV per atom below the crystal."]}, "run_times": {"this_property": ["r²SCAN single point with band energies (12 atoms, 256 k-points, bands at 48 k-points): 22 s on 4 vCPUs (AMD EPYC).", "r²SCAN single point with band energies, 9 runs (12 atoms, 256 k-points): from 13 s (bands at 132 k-points) to 52 s (bands at 728 k-points) on 16 vCPUs, summing to 3.5 min.", "BoltzTraP2, band interpolation and Boltzmann transport, 5 runs (12 atoms, 10 bands): from 3 s (48 irreducible k-points) to 26 s (1,943 irreducible k-points) on 4 vCPUs (AMD EPYC), summing to 42 s.", "Together these used 61 vCPU-minutes."]}}